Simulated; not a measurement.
{"formula": "CuZn7", "space_group": "P-6m2", "property": "optical response and colour of a metal", "method": {"name": "r²SCAN", "program": "dft", "known_error": "In our tests on 21 metals, its reflectance near 633 nm missed the measured one by 4 percentage points in the median, but by 19 to 28 in copper, TiN and AuAl₂, and in an earlier test by 38 in VN."}, "notes": ["The spectrum is that of independent particles, without local fields or spin–orbit coupling. The free electrons' damping isn't calculated, but taken as 0.1 eV. The transitions between bands are smeared by 0.1 eV, and their lifetimes, which would smooth peaks and dips, are left out.", "A reflectance is a flat surface's at normal incidence, and the colour is that of its mirror reflection in daylight. They and ε are means over polarisations. The film is free-standing and has that mean ε, and the sunlight is AM1.5G. The sphere is far smaller than the wavelength, and a value for a range is a mean over photon energy.", "The lowest plasmon is taken as the first energy at which ε₁ rises through zero with an ε₂ under 2, or under 5 if that zero is sharp. The strongest peak of energy loss can lie far higher. Over 8 eV ε₁ often grazes zero, so the plasmon can be many eV wide, and another zero could have counted. Its energy hasn't been tested against measurement."], "structure": {"cell": {"a": 5.458, "c": 4.205}, "sites": [["Cu", "1a", 0, 0, 0], ["Zn", "1d", "1/3", "2/3", 0.5], ["Zn", "3j", 0.5004, 0.4996, 0], ["Zn", "3k", 0.8371, 0.1629, 0.5]], "relaxed_in": "r²SCAN", "starting_structure": "a calculated one from the Alexandria database"}, "values": {"unscreened_plasma_energy_of_free_electrons_eV": 7.86, "polarisation_of_plasmon_and_onset": "none, as they are those of the mean ε", "lowest_plasmon_eV": 13.44, "interband_onset_eV": null, "reflectance_percent": {"450 nm": 78, "550 nm": 72, "633 nm": 69, "650 nm": 68}, "permittivity_at_633_nm": {"ε1": -4.9, "ε2": 51}, "interband_ε2": {"0.5 eV": 50, "0.75 eV": 11, "1 eV": 5.3, "1.25 eV": 6.1, "1.5 eV": 27, "2 eV": 50, "3 eV": 18, "5 eV": 3.4}, "plasmonic_quality_−ε1/ε2_at_633_nm": 0.1, "colour_CIELAB": {"L*": 88, "a*": 0, "b*": -4, "C*": 4}, "sunlight_absorbed_by_an_opaque_piece_percent": 27, "daylight_through_a_10_nm_film_percent": 7, "width_of_hyperbolic_range_eV": 0.0, "absorption_of_a_small_sphere_in_water_um2_per_um3": {"400 to 700 nm": 5.7, "700 to 1350 nm": 4.3}, "mean_interband_ε2_from_800_to_2500_nm": 14}, "ground_state": {"method": "r²SCAN", "program": "dft", "energy_above_hull_meV_per_atom": 2, "magnetic_order": "none"}, "notes_on_the_results": {"notes": ["The free electrons' plasma energy is 7.86 eV (7.8 across c and 7.9 along c). The mean ε₁ first rises through zero at 1.29 eV, but with an ε₂ of 10 that is too damped to count as a plasmon. The lowest zero that is sharp, or has little loss, is the plasmon at 13.44 eV.", "Up to 8 eV, the mean ε₂ of the transitions between bands has a local peak of 52 at 1.9 eV. It is already over 1 at 0.3 eV, the lowest energy that is looked at, so no onset is given. A clear window, in which it stays under 1 just above the plasmon, is looked for only where the plasmon lies under 5 eV.", "Between 0.5 and 5 eV, a small sphere of it in water absorbs with its most prominent peak at 1.29 eV, where its cross-section for each volume is 13 μm² per μm³ and ε is −3.8 + 8.6i for the polarisation that absorbs most. By 5 eV that cross-section has risen further, to 69. The sphere's plasmon needs ε₁ near −3.5 and a small ε₂.", "From 1.23 eV to 1.31 eV, ε₁ is negative for one polarisation and positive for another. But to count as hyperbolic it has to be larger in size than ε₂ in both, and no such range is 0.05 eV wide. Within that stretch it comes nearest at 1.28 eV, where ε is −5.3 + 8.4i across c and 6.0 + 13i along c."]}, "run_times": {"this_property": ["r²SCAN single point with independent-particle optics (8 atoms, 640 k-points, 88 bands, k·p interpolation between the k-points): 76 s on 4 vCPUs (AMD EPYC)."]}}